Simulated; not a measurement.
{"material": "Pt₇Cu on SiGe(110)", "family": "metallic compounds on silicon and germanium", "design": {"semiconductor": "SiGe", "face": "(110)", "contact": "Pt7Cu"}, "name": "Pt₇Cu on SiGe(110)", "semiconductor": "SiGe", "semiconductor_face": "(110)", "contact": "Pt7Cu", "contact_structure": "relaxed from COD 9017665", "contact_space_group": "Fm-3m", "spin": "none, so any magnetic order is left out", "terminating_element": null, "segregated_element": null, "method": "Periodic cells of alternating semiconductor and contact, each with two interfaces and its own orientation of the contact, which takes the strain. The learned potential PET-MAD chose each cell's endings and arrangement. Our DFT code then relaxed all but the semiconductor's middle in r²SCAN (PAW, 480 eV). A barrier joins r²SCAN's Fermi level to the bulk's HSE06 band edges through the electrostatic potential in that middle, with spin–orbit coupling in the valence edge. It and the interface energy are means of the cell's two interfaces. The interface energy is against the bulk semiconductor and the strained contact, whose strain energy is the learned potential's, at the chemical potentials given, which are in the middle of any range that is left free, and against the pure element for any added atoms. That with no reservoir has each cell at the potentials that favour it least, of those that the two crystals allow. A relaxation has settled once its forces are under 0.12 eV/Å and the next step promises under 0.03 eV, or once they are under 0.35 eV/Å and two steps have gained under 0.03 eV.", "check_against_measurements": {"summary": "This method failed its comparison with measurements on such contacts. Against published barriers of 12 compound contacts on Si and Ge, half of them sputtered nitrides and most with one reading, it was 0.30 eV off (root mean square). The difference between two contacts was 0.36 eV off, which is worse than the 0.26 eV of predicting none, and had the right sign in only 7 of 18 pairs that differ by 0.2 eV or more. Three of the nitrides, including the worst miss, had an amorphous layer at the interface, which the calculation lacks, but it fails without them too. SiGe and interface energies are unchecked. So these values are this method's, and aren't known to be a real contact's.", "properties": {}}, "notes": ["every interface is clean and at 0 K; the search lets the outer 3 to 4 Å of each crystal mix, which for a reactive metal can take up most or all of the contact, as that may be only 11 Å thick", "the search is short and can miss the lowest arrangement, and the barriers have no image lowering or band bending", "the k-mesh is shifted to leave out the zone's centre, so states at a band's very edge aren't sampled; a negative barrier means that the Fermi level lies in the band, and its size is rough", "VASP supplied the band edges' small steps from the k-mesh to the true extrema, and the spin–orbit shift", "SiGe is an ordered crystal, which stands for the alloy with equal parts"], "caution": "Some of these results are doubtful; see the notes after them.", "electron_barrier_eV": 0.82, "hole_barrier_eV": 0.21, "hse06_band_gap_eV": 1.03, "interface_energy_J_per_m2": -2.39, "interface_energy_with_no_reservoir_J_per_m2": -2.31, "values_are": "means over the cells", "cells_without_a_result": 0, "barrier_standard_error_eV": 0.08, "barrier_standard_error_is": "from the 0.14 eV by which such a contact's cells usually scatter", "chemical_potentials_against_the_elements_eV": {"Si": 0.01, "Ge": 0.01, "Pt": -0.05, "Cu": -0.4}, "cells": [{"contact_face": "(110)", "contact_strains_percent": [0.4, 0.4], "area_angstrom2": 43.5, "formula": "Cu4Ge26Pt37Si28", "electron_barrier_eV": 0.87, "hole_barrier_eV": 0.16, "interface_energy_J_per_m2": -2.49, "rough_electron_barriers_at_the_semiconductors_upper_and_lower_faces_from_the_field_in_its_middle_eV": [1.06, 0.68], "depth_of_the_deepest_atom_whose_bonding_differs_from_the_bulks_angstrom": 4.0, "k_mesh": [6, 4, 1], "largest_force_eV_per_angstrom": 0.112, "relaxation_settled": true, "thickest_mixed_layer_angstrom": 5.8, "contact_atoms": 41, "contact_atoms_over_3.6_angstrom_from_the_semiconductors": 10, "structure_from_the_learned_potential": {"lattice_angstrom": [[0.0, 5.545, 0.0], [-7.841, 0.0, 0.0], [-1.776, -2.397, 39.433]], "species": ["Pt", "Pt", "Pt", "Pt", "Si", "Si", "Si", "Si", "Pt", "Pt", "Pt", "Pt", "Pt", "Ge", "Si", "Ge", "Pt", "Si", "Ge", "Pt", "Ge", "Si", "Ge", "Si", "Ge", "Si", "Si", "Ge", "Ge", "Si", "Si", "Ge", "Ge", "Si", "Si", "Ge", "Ge", "Si", "Si", "Ge", "Ge", "Si", "Si", "Ge", "Ge", "Si", "Si", "Ge", "Ge", "Si", "Si", "Ge", "Ge", "Si", "Si", "Ge", "Ge", "Ge", "Ge", "Pt", "Pt", "Pt", "Si", "Si", "Pt", "Cu", "Pt", "Ge", "Pt", "Si", "Pt", "Pt", "Pt", "Ge", "Si", "Pt", "Pt", "Pt", "Cu", "Pt", "Pt", "Pt", "Pt", "Pt", "Cu", "Pt", "Pt", "Pt", "Pt", "Pt", "Pt", "Pt", "Cu", "Pt", "Pt"], "cartesian_positions_angstrom": [[-2.531, 1.623, -16.132], [-6.171, 4.284, -16.164], [-2.325, 4.465, -16.122], [-5.861, 1.473, -15.885], [-8.107, 2.029, -15.498], [-4.17, 3.187, -15.281], [-5.58, 5.377, -14.165], [-1.171, 4.804, -14.152], [-7.168, 3.484, -13.68], [-1.546, 1.449, -13.516], [-4.613, 1.905, -13.332], [-3.398, 4.503, -13.337], [-5.868, 5.383, -11.793], [-7.75, 1.406, -11.687], [-7.61, 3.796, -11.264], [-4.284, 3.133, -11.199], [-2.991, 0.901, -11.142], [-2.111, 4.279, -11.23], [-1.207, 1.067, -9.476], [-6.052, 3.904, -9.471], [-4.609, 0.445, -9.396], [-1.825, 2.851, -7.936], [-8.021, 4.618, -8.145], [-5.488, 2.231, -7.99], [-3.896, 4.067, -7.8], [-3.901, -0.017, -5.878], [-0.032, -0.001, -5.911], [-5.902, 1.324, -5.842], [-1.939, 1.457, -5.914], [-1.96, 2.772, -3.921], [-5.881, 2.772, -3.921], [-3.921, 4.158, -3.921], [0.0, 4.158, -3.921], [0.0, 0.0, -1.96], [-3.921, 0.0, -1.96], [-1.96, 1.386, -1.96], [-5.881, 1.386, -1.96], [-5.881, 2.772, 0.0], [-1.96, 2.772, 0.0], [0.0, 4.158, 0.0], [-3.921, 4.158, 0.0], [-3.921, 0.0, 1.96], [0.0, 0.0, 1.96], [-5.881, 1.386, 1.96], [-1.96, 1.386, 1.96], [-1.96, 2.772, 3.921], [-5.881, 2.772, 3.921], [-3.921, 4.158, 3.921], [0.0, 4.158, 3.921], [-0.001, -0.025, 5.923], [-3.926, -0.026, 5.923], [-1.96, 1.362, 5.852], [-5.882, 1.372, 5.866], [-1.964, 2.793, 7.756], [-5.89, 2.803, 7.778], [-3.926, 4.188, 7.959], [-7.851, 4.194, 7.957], [-2.015, 1.255, 9.608], [-5.924, 1.346, 9.697], [-3.993, 5.312, 10.168], [-0.079, 5.283, 10.172], [-3.376, 2.444, 11.267], [-1.987, 4.335, 11.227], [-5.881, 4.613, 11.46], [-6.94, 2.581, 11.537], [-4.075, 0.205, 12.722], [0.036, 0.186, 12.88], [-1.992, 1.612, 13.138], [-2.162, 4.093, 13.586], [-5.999, 1.657, 13.528], [-5.724, 4.072, 13.89], [-3.962, 2.002, 14.672], [-0.101, 2.276, 14.83], [-0.161, 4.755, 15.214], [-3.923, 4.966, 15.258], [-6.004, 0.619, 15.998], [-2.057, 0.723, 16.184], [-2.191, 3.476, 16.307], [-5.995, 3.354, 16.418], [-0.136, 2.09, 17.686], [-4.121, 4.86, 17.645], [-0.14, 4.878, 17.684], [-4.09, 2.06, 17.678], [-6.04, 3.469, 19.092], [-2.114, 0.699, 19.035], [-6.034, 0.696, 19.012], [-2.117, 3.485, 19.103], [-4.057, 4.844, 20.454], [-0.165, 2.077, 20.463], [-4.05, 2.102, 20.457], [-0.174, 4.831, 20.496], [-2.132, 0.721, 21.836], [-6.044, 3.39, 21.809], [-2.054, 3.505, 22.029], [-6.026, 0.655, 21.728]]}, "structure_relaxed_in_r2scan": {"lattice_angstrom": [[0.0, 5.545, 0.0], [-7.841, 0.0, 0.0], [-1.732, -2.207, 39.381]], "species": ["Pt", "Pt", "Pt", "Pt", "Si", "Si", "Si", "Si", "Pt", "Pt", "Pt", "Pt", "Pt", "Ge", "Si", "Ge", "Pt", "Si", "Ge", "Pt", "Ge", "Si", "Ge", "Si", "Ge", "Si", "Si", "Ge", "Ge", "Si", "Si", "Ge", "Ge", "Si", "Si", "Ge", "Ge", "Si", "Si", "Ge", "Ge", "Si", "Si", "Ge", "Ge", "Si", "Si", "Ge", "Ge", "Si", "Si", "Ge", "Ge", "Si", "Si", "Ge", "Ge", "Ge", "Ge", "Pt", "Pt", "Pt", "Si", "Si", "Pt", "Cu", "Pt", "Ge", "Pt", "Si", "Pt", "Pt", "Pt", "Ge", "Si", "Pt", "Pt", "Pt", "Cu", "Pt", "Pt", "Pt", "Pt", "Pt", "Cu", "Pt", "Pt", "Pt", "Pt", "Pt", "Pt", "Pt", "Cu", "Pt", "Pt"], "cartesian_positions_angstrom": [[-2.37, 1.78, -15.964], [-6.284, 4.521, -16.095], [-2.236, 4.566, -15.931], [-6.241, 1.745, -15.98], [-8.192, 2.88, -15.255], [-4.324, 3.323, -15.367], [-5.797, 5.813, -14.21], [-2.014, 5.983, -14.052], [-7.858, 4.685, -13.718], [-1.245, 2.327, -12.881], [-4.098, 1.768, -13.572], [-3.792, 4.512, -13.363], [-5.857, 5.697, -11.774], [-7.485, 1.747, -11.003], [-7.659, 4.169, -11.401], [-4.391, 2.977, -11.303], [-2.921, 0.86, -11.072], [-2.131, 4.219, -11.45], [-1.281, 0.999, -9.302], [-6.13, 3.85, -9.598], [-4.619, 0.368, -9.393], [-1.793, 2.853, -7.872], [-8.01, 4.591, -8.11], [-5.491, 2.212, -8.039], [-3.916, 4.004, -7.805], [-3.929, -0.028, -5.891], [-0.02, -0.007, -5.898], [-5.921, 1.35, -5.858], [-1.959, 1.432, -5.89], [-1.96, 2.772, -3.921], [-5.881, 2.772, -3.921], [-3.921, 4.158, -3.921], [0.0, 4.158, -3.921], [0.0, 0.0, -1.96], [-3.921, 0.0, -1.96], [-1.96, 1.386, -1.96], [-5.881, 1.386, -1.96], [-5.881, 2.772, 0.0], [-1.96, 2.772, 0.0], [0.0, 4.158, 0.0], [-3.921, 4.158, 0.0], [-3.921, 0.0, 1.96], [0.0, 0.0, 1.96], [-5.881, 1.386, 1.96], [-1.96, 1.386, 1.96], [-1.96, 2.772, 3.921], [-5.881, 2.772, 3.921], [-3.921, 4.158, 3.921], [0.0, 4.158, 3.921], [0.002, -0.028, 5.928], [-3.927, -0.018, 5.911], [-1.957, 1.36, 5.832], [-5.886, 1.388, 5.888], [-1.959, 2.782, 7.735], [-5.872, 2.821, 7.806], [-3.899, 4.214, 7.952], [-7.854, 4.187, 7.977], [-1.941, 1.193, 9.534], [-5.724, 1.57, 9.858], [-3.974, 5.289, 10.195], [-0.034, 5.297, 10.204], [-3.415, 2.482, 11.006], [-1.938, 4.308, 11.228], [-5.868, 4.737, 11.545], [-7.141, 2.803, 11.41], [-4.015, 0.458, 12.715], [0.14, 0.54, 12.862], [-1.945, 1.924, 12.96], [-2.031, 4.416, 13.576], [-5.983, 2.083, 13.463], [-5.706, 4.418, 13.956], [-3.9, 2.305, 14.591], [-0.093, 2.524, 14.862], [-0.116, 5.07, 15.227], [-3.848, 5.274, 15.241], [-5.926, 0.942, 15.981], [-2.024, 1.016, 16.164], [-2.177, 3.754, 16.289], [-5.976, 3.626, 16.465], [-0.095, 2.379, 17.702], [-4.098, 5.161, 17.615], [-0.11, 5.166, 17.662], [-4.063, 2.353, 17.698], [-6.027, 3.765, 19.136], [-2.099, 0.986, 19.0], [-6.013, 0.991, 18.985], [-2.113, 3.796, 19.064], [-4.082, 5.14, 20.434], [-0.183, 2.38, 20.432], [-4.023, 2.381, 20.455], [-0.15, 5.153, 20.448], [-2.122, 0.991, 21.749], [-5.998, 3.718, 21.847], [-2.123, 3.786, 21.883], [-5.996, 0.977, 21.736]]}}, {"contact_face": "(100)", "contact_strains_percent": [0.4, -5.3], "area_angstrom2": 87.0, "formula": "Cu9Ge55Pt75Si58", "electron_barrier_eV": 0.86, "hole_barrier_eV": 0.17, "interface_energy_J_per_m2": -2.45, "depth_of_the_deepest_atom_whose_bonding_differs_from_the_bulks_angstrom": 3.8, "k_mesh": [4, 2, 1], "largest_force_eV_per_angstrom": 0.057, "relaxation_settled": true, "thickest_mixed_layer_angstrom": 7.1, "contact_atoms": 84, "contact_atoms_over_3.6_angstrom_from_the_semiconductors": 10, "structure_from_the_learned_potential": {"lattice_angstrom": [[-7.841, 0.0, 0.0], [-3.921, -11.089, 0.0], [2.217, 1.976, 40.985]], "species": ["Si", "Si", "Ge", "Cu", "Cu", "Pt", "Cu", "Pt", "Pt", "Pt", "Pt", "Ge", "Pt", "Ge", "Si", "Si", "Si", "Pt", "Pt", "Pt", "Pt", "Pt", "Pt", "Si", "Pt", "Ge", "Si", "Pt", "Pt", "Ge", "Si", "Ge", "Si", "Pt", "Pt", "Pt", "Ge", "Pt", "Pt", "Ge", "Ge", "Pt", "Si", "Ge", "Si", "Si", "Ge", "Ge", "Si", "Ge", "Ge", "Si", "Ge", "Ge", "Si", "Si", "Ge", "Si", "Si", "Si", "Si", "Si", "Ge", "Ge", "Ge", "Ge", "Si", "Si", "Si", "Si", "Ge", "Ge", "Ge", "Ge", "Si", "Si", "Si", "Si", "Ge", "Ge", "Ge", "Ge", "Si", "Si", "Si", "Si", "Ge", "Ge", "Ge", "Ge", "Si", "Si", "Si", "Si", "Ge", "Ge", "Ge", "Ge", "Si", "Si", "Si", "Si", "Ge", "Ge", "Ge", "Ge", "Si", "Si", "Si", "Si", "Ge", "Ge", "Ge", "Ge", "Ge", "Ge", "Si", "Si", "Ge", "Si", "Si", "Ge", "Pt", "Pt", "Ge", "Pt", "Pt", "Ge", "Pt", "Ge", "Si", "Ge", "Pt", "Si", "Pt", "Cu", "Pt", "Pt", "Pt", "Si", "Pt", "Pt", "Ge", "Pt", "Pt", "Si", "Pt", "Si", "Si", "Pt", "Pt", "Pt", "Pt", "Pt", "Pt", "Cu", "Cu", "Ge", "Si", "Si", "Si", "Pt", "Pt", "Pt", "Pt", "Pt", "Pt", "Pt", "Pt", "Pt", "Pt", "Pt", "Pt", "Cu", "Cu", "Cu", "Pt", "Pt", "Pt", "Pt", "Pt", "Pt", "Pt", "Pt", "Pt", "Pt", "Pt", "Pt", "Pt", "Pt", "Pt", "Pt", "Pt", "Pt", "Pt", "Pt", "Pt"], "cartesian_positions_angstrom": [[-2.313, -5.616, -18.335], [-0.423, -0.316, -18.281], [-10.156, -9.264, -18.134], [-8.098, -11.184, -17.922], [-8.206, -3.872, -17.888], [-6.505, -5.917, -17.914], [-4.211, -7.163, -17.641], [-6.334, -2.024, -17.691], [-6.46, -8.732, -17.684], [-3.467, -2.669, -17.167], [-1.912, -0.023, -16.47], [-8.111, -7.359, -16.429], [-10.84, -10.81, -16.288], [-4.81, -4.736, -16.719], [-4.961, -1.134, -15.925], [-2.028, -4.469, -16.198], [-4.942, -8.852, -15.891], [-10.486, -8.12, -15.791], [-8.687, -2.451, -15.74], [-8.172, -9.866, -15.572], [-7.472, -5.126, -15.429], [-5.374, -3.254, -14.817], [-3.368, -5.583, -14.585], [-1.339, -0.379, -14.151], [-3.274, -1.639, -14.181], [-5.908, -6.606, -14.052], [-7.502, -3.25, -13.882], [-6.011, -9.207, -13.735], [-6.914, -0.807, -13.698], [-3.369, -9.282, -13.627], [-9.0, -5.612, -13.618], [-8.551, -10.746, -13.321], [-3.897, -3.864, -12.953], [-4.338, -6.215, -12.042], [-7.811, -6.957, -11.994], [-8.178, -4.112, -11.866], [-10.209, -7.742, -11.772], [-5.541, -2.511, -11.652], [-2.536, -2.438, -11.599], [-7.948, -1.546, -11.54], [-5.71, -8.163, -11.419], [-7.747, -9.876, -11.223], [-4.01, -1.0, -10.474], [-9.861, -9.515, -9.983], [-7.79, -5.638, -9.968], [-3.932, -5.53, -9.845], [-5.872, -4.099, -9.785], [-2.015, -4.105, -9.784], [-11.699, -11.073, -9.728], [-5.849, -9.782, -9.595], [-3.926, -1.411, -7.987], [-9.796, -8.319, -7.892], [-3.908, -6.915, -7.864], [-7.855, -6.909, -7.889], [-1.943, -2.764, -7.821], [-5.876, -2.788, -7.788], [-7.809, -1.391, -7.792], [-5.882, -8.278, -7.773], [-7.846, -5.55, -5.897], [-3.904, -5.55, -5.886], [-3.927, -0.03, -5.971], [0.004, 0.022, -5.866], [-9.786, -9.692, -5.907], [-5.896, -9.707, -5.858], [-5.874, -4.182, -5.857], [-1.951, -4.154, -5.869], [-5.881, -2.772, -3.921], [-1.96, -2.772, -3.921], [-5.881, -8.317, -3.921], [-9.802, -8.317, -3.921], [-7.841, -6.931, -3.921], [-3.921, -6.931, -3.921], [-3.921, -1.386, -3.921], [-7.841, -1.386, -3.921], [-3.921, 0.0, -1.96], [0.0, 0.0, -1.96], [-3.921, -5.545, -1.96], [-7.841, -5.545, -1.96], [-5.881, -4.158, -1.96], [-1.96, -4.158, -1.96], [-5.881, -9.703, -1.96], [-9.802, -9.703, -1.96], [-5.881, -8.317, 0.0], [-9.802, -8.317, 0.0], [-1.96, -2.772, 0.0], [-5.881, -2.772, 0.0], [-3.921, -1.386, 0.0], [-7.841, -1.386, 0.0], [-3.921, -6.931, 0.0], [-7.841, -6.931, 0.0], [-3.921, -5.545, 1.96], [-7.841, -5.545, 1.96], [0.0, 0.0, 1.96], [-3.921, 0.0, 1.96], [-5.881, -9.703, 1.96], [-9.802, -9.703, 1.96], [-1.96, -4.158, 1.96], [-5.881, -4.158, 1.96], [-1.96, -2.772, 3.921], [-5.881, -2.772, 3.921], [-9.802, -8.317, 3.921], [-5.881, -8.317, 3.921], [-3.921, -6.931, 3.921], [-7.841, -6.931, 3.921], [-7.841, -1.386, 3.921], [-3.921, -1.386, 3.921], [0.008, 0.026, 5.884], [-3.92, -0.007, 5.853], [-7.811, -5.571, 5.981], [-3.974, -5.533, 5.838], [-1.957, -4.188, 5.922], [-5.899, -4.093, 5.949], [-9.795, -9.686, 5.854], [-5.883, -9.729, 5.802], [-3.702, -1.261, 7.868], [-4.063, -6.976, 7.738], [-9.851, -8.253, 7.778], [-5.922, -8.628, 7.917], [-7.793, -7.051, 7.981], [-2.047, -3.057, 8.07], [-5.815, -3.28, 8.275], [-7.869, -0.577, 8.224], [-7.58, -10.26, 9.201], [-5.639, -1.15, 9.357], [-4.436, -5.075, 9.286], [-7.908, -2.737, 9.377], [-4.929, -9.916, 9.636], [-10.244, -9.72, 9.619], [-2.197, -4.359, 10.051], [-7.492, -6.819, 10.509], [-7.1, -11.036, 11.32], [-1.916, -2.034, 11.128], [-4.532, -3.048, 11.276], [-6.863, -3.789, 11.271], [-5.406, -5.819, 11.417], [-8.974, -8.806, 11.499], [-3.648, -8.386, 11.601], [-6.427, -8.774, 11.726], [-5.377, -0.476, 12.021], [-2.934, -6.043, 11.735], [-8.537, -5.335, 12.2], [-7.771, -2.022, 12.72], [-3.66, -10.618, 12.708], [-2.483, -3.181, 13.276], [-5.931, -11.309, 13.473], [-4.562, -2.118, 13.538], [-6.043, -3.953, 13.603], [-7.914, -8.97, 13.694], [-4.59, -7.759, 13.676], [-6.819, -6.779, 13.761], [-9.836, -7.5, 13.878], [-3.89, -5.493, 13.955], [-8.421, -11.043, 14.732], [-8.316, -3.861, 14.976], [-5.925, -9.08, 15.056], [-3.946, -10.978, 15.156], [-6.27, -1.899, 15.173], [-2.09, -1.833, 15.421], [-2.044, -5.553, 15.482], [-6.099, -5.49, 15.586], [-9.97, -9.24, 15.564], [-9.941, -7.366, 17.016], [-6.048, -3.685, 17.085], [-6.037, -11.041, 17.106], [-4.055, -9.184, 17.067], [-8.001, -5.554, 17.156], [-4.109, -1.834, 16.86], [-6.043, -7.374, 17.131], [-2.172, -3.69, 17.125], [-9.986, -11.11, 17.091], [-4.076, -5.542, 16.865], [-8.031, -1.832, 17.08], [-7.998, -9.246, 17.004], [-6.08, -5.528, 19.115], [-2.124, -1.812, 19.167], [-9.96, -9.232, 19.131], [-4.077, -7.403, 19.108], [-8.054, -3.611, 19.186], [-7.977, -11.13, 19.107], [-8.031, -7.426, 19.148], [-4.068, -3.605, 19.026], [-4.087, -11.074, 19.166], [-6.04, -9.23, 19.165], [-2.14, -5.544, 19.14], [-6.054, -1.832, 19.102], [-6.027, -7.328, 21.231], [-2.136, -3.607, 21.231], [-9.956, -11.117, 21.128], [-8.008, -9.226, 21.196], [-4.102, -5.49, 20.941], [-8.041, -1.707, 21.376], [-10.021, -7.353, 21.348], [-6.093, -3.685, 21.098], [-6.078, -11.094, 21.187], [-8.054, -5.512, 21.206], [-4.093, -1.86, 21.207], [-4.074, -9.238, 21.262]]}, "structure_relaxed_in_r2scan": {"lattice_angstrom": [[-7.841, 0.0, 0.0], [-3.921, -11.089, 0.0], [2.288, 1.948, 40.966]], "species": ["Si", "Si", "Ge", "Cu", "Cu", "Pt", "Cu", "Pt", "Pt", "Pt", "Pt", "Ge", "Pt", "Ge", "Si", "Si", "Si", "Pt", "Pt", "Pt", "Pt", "Pt", "Pt", "Si", "Pt", "Ge", "Si", "Pt", "Pt", "Ge", "Si", "Ge", "Si", "Pt", "Pt", "Pt", "Ge", "Pt", "Pt", "Ge", "Ge", "Pt", "Si", "Ge", "Si", "Si", "Ge", "Ge", "Si", "Ge", "Ge", "Si", "Ge", "Ge", "Si", "Si", "Ge", "Si", "Si", "Si", "Si", "Si", "Ge", "Ge", "Ge", "Ge", "Si", "Si", "Si", "Si", "Ge", "Ge", "Ge", "Ge", "Si", "Si", "Si", "Si", "Ge", "Ge", "Ge", "Ge", "Si", "Si", "Si", "Si", "Ge", "Ge", "Ge", "Ge", "Si", "Si", "Si", "Si", "Ge", "Ge", "Ge", "Ge", "Si", "Si", "Si", "Si", "Ge", "Ge", "Ge", "Ge", "Si", "Si", "Si", "Si", "Ge", "Ge", "Ge", "Ge", "Ge", "Ge", "Si", "Si", "Ge", "Si", "Si", "Ge", "Pt", "Pt", "Ge", "Pt", "Pt", "Ge", "Pt", "Ge", "Si", "Ge", "Pt", "Si", "Pt", "Cu", "Pt", "Pt", "Pt", "Si", "Pt", "Pt", "Ge", "Pt", "Pt", "Si", "Pt", "Si", "Si", "Pt", "Pt", "Pt", "Pt", "Pt", "Pt", "Cu", "Cu", "Ge", "Si", "Si", "Si", "Pt", "Pt", "Pt", "Pt", "Pt", "Pt", "Pt", "Pt", "Pt", "Pt", "Pt", "Pt", "Cu", "Cu", "Cu", "Pt", "Pt", "Pt", "Pt", "Pt", "Pt", "Pt", "Pt", "Pt", "Pt", "Pt", "Pt", "Pt", "Pt", "Pt", "Pt", "Pt", "Pt", "Pt", "Pt", "Pt"], "cartesian_positions_angstrom": [[-2.367, -5.643, -18.249], [-0.658, -0.27, -18.205], [-10.176, -9.337, -18.084], [-8.11, -11.173, -17.869], [-8.268, -3.96, -17.833], [-6.658, -6.089, -17.764], [-4.31, -7.281, -17.632], [-6.481, -2.035, -17.714], [-6.483, -8.919, -17.608], [-3.201, -2.61, -17.155], [-1.885, -0.087, -16.168], [-8.119, -7.521, -16.253], [-10.868, -10.902, -16.278], [-5.126, -4.14, -17.746], [-5.014, -1.288, -16.024], [-2.024, -4.438, -16.117], [-5.086, -8.699, -15.73], [-10.55, -8.223, -15.777], [-8.516, -2.524, -15.542], [-8.233, -9.971, -15.486], [-7.48, -5.27, -15.277], [-5.14, -3.664, -15.185], [-3.065, -5.66, -14.462], [-1.441, -0.92, -13.79], [-3.685, -1.591, -14.102], [-5.546, -6.588, -14.391], [-7.068, -3.408, -13.817], [-5.96, -9.662, -13.698], [-6.844, -0.961, -13.735], [-3.432, -9.429, -13.625], [-8.834, -5.582, -13.356], [-8.767, -10.594, -13.214], [-3.895, -3.893, -13.047], [-4.413, -6.235, -12.08], [-8.066, -7.046, -11.697], [-7.989, -4.031, -11.74], [-10.408, -7.833, -11.746], [-5.408, -2.589, -11.62], [-2.429, -2.364, -11.738], [-7.807, -1.522, -11.506], [-5.852, -8.195, -11.669], [-7.848, -9.879, -11.136], [-3.935, -1.013, -10.453], [-9.945, -9.486, -9.917], [-7.764, -5.585, -9.873], [-3.87, -5.552, -9.885], [-5.798, -4.148, -9.727], [-2.01, -4.03, -9.847], [-11.73, -11.066, -9.706], [-5.795, -9.66, -9.718], [-3.911, -1.398, -7.97], [-9.802, -8.308, -7.834], [-3.894, -6.895, -7.879], [-7.856, -6.911, -7.846], [-1.938, -2.764, -7.822], [-5.861, -2.772, -7.777], [-7.815, -1.388, -7.778], [-5.862, -8.267, -7.8], [-7.842, -5.529, -5.875], [-3.906, -5.545, -5.888], [-3.913, -0.018, -5.956], [0.004, 0.028, -5.858], [-9.781, -9.703, -5.884], [-5.891, -9.692, -5.874], [-5.87, -4.174, -5.854], [-1.959, -4.151, -5.874], [-5.881, -2.772, -3.921], [-1.96, -2.772, -3.921], [-5.881, -8.317, -3.921], [-9.802, -8.317, -3.921], [-7.841, -6.931, -3.921], [-3.921, -6.931, -3.921], [-3.921, -1.386, -3.921], [-7.841, -1.386, -3.921], [-3.921, 0.0, -1.96], [0.0, 0.0, -1.96], [-3.921, -5.545, -1.96], [-7.841, -5.545, -1.96], [-5.881, -4.158, -1.96], [-1.96, -4.158, -1.96], [-5.881, -9.703, -1.96], [-9.802, -9.703, -1.96], [-5.881, -8.317, 0.0], [-9.802, -8.317, 0.0], [-1.96, -2.772, 0.0], [-5.881, -2.772, 0.0], [-3.921, -1.386, 0.0], [-7.841, -1.386, 0.0], [-3.921, -6.931, 0.0], [-7.841, -6.931, 0.0], [-3.921, -5.545, 1.96], [-7.841, -5.545, 1.96], [0.0, 0.0, 1.96], [-3.921, 0.0, 1.96], [-5.881, -9.703, 1.96], [-9.802, -9.703, 1.96], [-1.96, -4.158, 1.96], [-5.881, -4.158, 1.96], [-1.96, -2.772, 3.921], [-5.881, -2.772, 3.921], [-9.802, -8.317, 3.921], [-5.881, -8.317, 3.921], [-3.921, -6.931, 3.921], [-7.841, -6.931, 3.921], [-7.841, -1.386, 3.921], [-3.921, -1.386, 3.921], [0.025, 0.026, 5.855], [-3.911, 0.016, 5.82], [-7.808, -5.561, 5.981], [-3.971, -5.527, 5.841], [-1.963, -4.167, 5.946], [-5.896, -4.08, 5.952], [-9.785, -9.672, 5.859], [-5.866, -9.715, 5.818], [-3.68, -1.151, 7.876], [-4.052, -6.965, 7.749], [-9.834, -8.228, 7.776], [-5.872, -8.629, 7.943], [-7.762, -7.049, 7.989], [-2.071, -3.0, 8.089], [-5.829, -3.298, 8.288], [-7.854, -0.646, 8.165], [-7.572, -10.138, 9.235], [-5.615, -1.142, 9.353], [-4.461, -5.07, 9.287], [-7.897, -2.782, 9.37], [-4.845, -9.935, 9.59], [-10.219, -9.738, 9.579], [-2.248, -4.303, 10.102], [-7.545, -6.795, 10.534], [-7.166, -11.153, 11.261], [-1.828, -1.975, 11.103], [-4.549, -2.993, 11.249], [-6.861, -3.793, 11.293], [-5.438, -5.806, 11.406], [-9.081, -8.859, 11.542], [-3.738, -8.333, 11.625], [-6.517, -8.838, 11.63], [-5.432, -0.491, 12.03], [-2.929, -6.035, 11.713], [-8.567, -5.3, 12.288], [-7.779, -2.036, 12.742], [-3.756, -10.629, 12.62], [-2.508, -3.12, 13.249], [-6.01, -11.245, 13.45], [-4.636, -2.148, 13.512], [-6.088, -4.02, 13.681], [-7.892, -9.015, 13.65], [-4.551, -7.754, 13.72], [-6.791, -6.832, 13.71], [-9.838, -7.572, 13.937], [-3.846, -5.479, 13.916], [-8.452, -11.054, 14.749], [-8.415, -3.864, 14.985], [-5.934, -9.063, 15.062], [-4.004, -11.034, 15.155], [-6.306, -1.906, 15.173], [-2.18, -1.851, 15.402], [-2.08, -5.579, 15.504], [-6.177, -5.554, 15.6], [-10.01, -9.278, 15.592], [-9.982, -7.388, 17.033], [-6.085, -3.693, 17.06], [-6.083, -11.078, 17.052], [-4.097, -9.22, 17.054], [-8.038, -5.564, 17.18], [-4.155, -1.863, 16.897], [-6.081, -7.395, 17.14], [-2.213, -3.708, 17.178], [-10.038, -11.138, 17.117], [-4.123, -5.559, 16.852], [-8.077, -1.869, 17.074], [-8.041, -9.269, 17.012], [-6.086, -5.558, 19.127], [-2.162, -1.846, 19.176], [-9.994, -9.249, 19.151], [-4.116, -7.427, 19.091], [-8.082, -3.668, 19.223], [-8.014, -11.132, 19.092], [-8.039, -7.44, 19.175], [-4.113, -3.693, 19.068], [-4.131, -11.132, 19.159], [-6.071, -9.282, 19.138], [-2.167, -5.589, 19.174], [-6.082, -1.878, 19.101], [-6.047, -7.386, 21.225], [-2.168, -3.686, 21.344], [-10.018, -11.122, 21.166], [-8.031, -9.289, 21.183], [-4.127, -5.584, 21.01], [-8.023, -1.806, 21.328], [-10.03, -7.432, 21.361], [-6.107, -3.769, 21.124], [-6.069, -11.131, 21.224], [-8.074, -5.576, 21.271], [-4.16, -1.888, 21.117], [-4.125, -9.268, 21.199]]}}, {"contact_face": "(100)", "contact_strains_percent": [6.5, 0.4], "area_angstrom2": 65.2, "formula": "Cu6Ge36Pt50Si40", "electron_barrier_eV": 0.74, "hole_barrier_eV": 0.3, "interface_energy_J_per_m2": -2.22, "depth_of_the_deepest_atom_whose_bonding_differs_from_the_bulks_angstrom": 5.9, "k_mesh": [6, 2, 1], "largest_force_eV_per_angstrom": 0.063, "relaxation_settled": true, "thickest_mixed_layer_angstrom": 6.7, "contact_atoms": 56, "contact_atoms_over_3.6_angstrom_from_the_semiconductors": 6, "structure_from_the_learned_potential": {"lattice_angstrom": [[0.0, 5.545, 0.0], [-11.762, 0.0, 0.0], [0.659, 2.084, 36.782]], "species": ["Si", "Cu", "Pt", "Pt", "Si", "Pt", "Pt", "Pt", "Cu", "Pt", "Si", "Ge", "Ge", "Si", "Pt", "Pt", "Pt", "Pt", "Pt", "Si", "Pt", "Si", "Si", "Pt", "Ge", "Ge", "Ge", "Ge", "Ge", "Ge", "Si", "Si", "Si", "Si", "Si", "Si", "Ge", "Ge", "Ge", "Si", "Si", "Si", "Ge", "Ge", "Ge", "Si", "Si", "Si", "Ge", "Ge", "Ge", "Si", "Si", "Si", "Ge", "Ge", "Ge", "Si", "Si", "Si", "Ge", "Ge", "Ge", "Si", "Si", "Si", "Ge", "Ge", "Ge", "Si", "Si", "Si", "Ge", "Ge", "Ge", "Ge", "Ge", "Si", "Ge", "Pt", "Si", "Si", "Ge", "Pt", "Pt", "Si", "Pt", "Pt", "Si", "Ge", "Pt", "Ge", "Ge", "Pt", "Si", "Pt", "Pt", "Pt", "Pt", "Pt", "Pt", "Cu", "Pt", "Pt", "Cu", "Si", "Si", "Si", "Pt", "Pt", "Pt", "Pt", "Pt", "Pt", "Pt", "Pt", "Cu", "Cu", "Pt", "Pt", "Pt", "Pt", "Pt", "Pt", "Pt", "Pt", "Pt", "Pt", "Pt", "Pt", "Pt", "Pt"], "cartesian_positions_angstrom": [[-2.76, 3.538, -15.553], [-8.384, 0.954, -15.28], [0.073, 3.668, -14.577], [-8.148, 3.764, -15.155], [-6.121, 5.082, -15.154], [0.218, 0.92, -14.444], [-5.982, 1.837, -14.673], [-2.129, 2.217, -13.7], [-1.917, 5.075, -13.658], [-4.409, 3.992, -13.885], [-9.787, 4.893, -13.858], [-4.078, 0.835, -13.448], [-7.781, 2.561, -12.988], [0.28, 2.81, -12.42], [-6.465, 4.377, -11.591], [-9.751, 1.116, -12.229], [-5.67, 1.688, -11.832], [-0.782, 0.836, -11.554], [-1.771, 3.647, -11.287], [-4.179, 3.537, -11.554], [-9.377, 3.902, -11.345], [0.274, 4.662, -10.416], [-7.901, 5.26, -9.913], [-4.118, 5.465, -10.111], [-9.236, 1.776, -9.894], [-2.33, 1.569, -9.89], [-6.025, 1.298, -9.499], [-11.735, 4.134, -7.999], [-7.874, 4.16, -7.766], [-3.904, 4.256, -7.976], [-9.811, 2.736, -7.777], [-5.864, 2.859, -7.719], [-1.976, 2.801, -7.86], [-0.015, -0.044, -5.963], [-7.831, 0.024, -5.852], [-3.908, -0.014, -5.916], [-1.959, 1.39, -5.901], [-9.821, 1.34, -5.851], [-5.853, 1.385, -5.843], [-9.802, 2.772, -3.921], [-5.881, 2.772, -3.921], [-1.96, 2.772, -3.921], [0.0, 4.158, -3.921], [-7.841, 4.158, -3.921], [-3.921, 4.158, -3.921], [-7.841, 0.0, -1.96], [-3.921, 0.0, -1.96], [0.0, 0.0, -1.96], [-9.802, 1.386, -1.96], [-5.881, 1.386, -1.96], [-1.96, 1.386, -1.96], [-5.881, 2.772, 0.0], [-1.96, 2.772, 0.0], [-9.802, 2.772, 0.0], [-7.841, 4.158, 0.0], [-3.921, 4.158, 0.0], [0.0, 4.158, 0.0], [-3.921, 0.0, 1.96], [0.0, 0.0, 1.96], [-7.841, 0.0, 1.96], [-5.881, 1.386, 1.96], [-1.96, 1.386, 1.96], [-9.802, 1.386, 1.96], [-1.96, 2.772, 3.921], [-9.802, 2.772, 3.921], [-5.881, 2.772, 3.921], [-3.921, 4.158, 3.921], [0.0, 4.158, 3.921], [-7.841, 4.158, 3.921], [-0.019, -0.022, 5.869], [-7.879, 0.036, 5.852], [-3.916, 0.01, 5.938], [-1.942, 1.398, 5.86], [-9.852, 1.386, 5.868], [-5.912, 1.381, 5.939], [-8.038, 4.083, 7.671], [-3.918, 4.073, 7.901], [-1.921, 2.705, 7.915], [0.009, 4.187, 7.847], [-4.585, 1.0, 8.22], [-6.063, 2.862, 8.148], [-9.896, 2.659, 7.91], [-7.929, -0.325, 9.87], [-2.052, 1.099, 9.572], [-5.504, 4.481, 10.014], [-11.594, 0.287, 9.651], [-9.6, 1.479, 9.881], [-6.491, 1.756, 10.317], [-4.237, 0.916, 10.679], [-1.78, 2.865, 11.157], [-0.419, 4.854, 11.684], [-5.146, 3.276, 12.1], [-10.496, 2.996, 11.531], [-3.152, 4.764, 11.882], [-7.801, 1.339, 12.288], [-9.474, 5.224, 11.97], [-7.496, 3.587, 12.858], [-5.624, 5.796, 12.867], [-0.46, 1.819, 12.959], [-3.295, 1.838, 12.926], [-5.308, 3.043, 14.547], [-1.774, 5.431, 14.076], [-10.126, 3.184, 13.973], [-7.945, 5.89, 14.393], [-10.706, 5.741, 14.267], [-1.784, 2.933, 14.585], [-7.924, 2.862, 15.063], [-5.153, 5.536, 15.165], [-3.327, 1.454, 15.828], [-9.559, 1.573, 16.26], [-3.218, 4.269, 15.954], [-9.452, 4.398, 16.292], [-6.594, 1.471, 16.533], [-0.508, 1.455, 16.004], [-6.668, 4.286, 16.599], [-0.378, 4.248, 15.965], [-4.576, 5.644, 17.877], [-10.984, 5.674, 18.189], [-4.619, 2.882, 17.814], [-10.978, 2.908, 18.161], [-1.907, 2.835, 18.055], [-8.278, 2.933, 18.414], [-1.877, 5.615, 18.014], [-8.296, 5.715, 18.366], [-0.621, 4.176, 20.161], [-6.204, 4.295, 19.561], [-0.658, 1.508, 20.127], [-6.219, 1.494, 19.444], [-3.498, 4.218, 19.955], [-9.618, 4.36, 20.266], [-3.548, 1.506, 20.043], [-9.626, 1.569, 20.299]]}, "structure_relaxed_in_r2scan": {"lattice_angstrom": [[0.0, 5.545, 0.0], [-11.762, 0.0, 0.0], [0.727, 2.148, 36.795]], "species": ["Si", "Cu", "Pt", "Pt", "Si", "Pt", "Pt", "Pt", "Cu", "Pt", "Si", "Ge", "Ge", "Si", "Pt", "Pt", "Pt", "Pt", "Pt", "Si", "Pt", "Si", "Si", "Pt", "Ge", "Ge", "Ge", "Ge", "Ge", "Ge", "Si", "Si", "Si", "Si", "Si", "Si", "Ge", "Ge", "Ge", "Si", "Si", "Si", "Ge", "Ge", "Ge", "Si", "Si", "Si", "Ge", "Ge", "Ge", "Si", "Si", "Si", "Ge", "Ge", "Ge", "Si", "Si", "Si", "Ge", "Ge", "Ge", "Si", "Si", "Si", "Ge", "Ge", "Ge", "Si", "Si", "Si", "Ge", "Ge", "Ge", "Ge", "Ge", "Si", "Ge", "Pt", "Si", "Si", "Ge", "Pt", "Pt", "Si", "Pt", "Pt", "Si", "Ge", "Pt", "Ge", "Ge", "Pt", "Si", "Pt", "Pt", "Pt", "Pt", "Pt", "Pt", "Cu", "Pt", "Pt", "Cu", "Si", "Si", "Si", "Pt", "Pt", "Pt", "Pt", "Pt", "Pt", "Pt", "Pt", "Cu", "Cu", "Pt", "Pt", "Pt", "Pt", "Pt", "Pt", "Pt", "Pt", "Pt", "Pt", "Pt", "Pt", "Pt", "Pt"], "cartesian_positions_angstrom": [[-2.867, 3.481, -15.615], [-8.392, 0.898, -15.393], [-0.001, 3.65, -14.612], [-8.212, 3.752, -15.144], [-6.21, 5.096, -15.186], [0.163, 0.922, -14.457], [-6.074, 1.855, -14.679], [-2.226, 2.245, -13.694], [-1.979, 5.095, -13.731], [-4.474, 4.021, -13.941], [-9.878, 4.864, -13.852], [-4.147, 0.842, -13.477], [-7.827, 2.542, -12.992], [0.228, 2.772, -12.47], [-6.478, 4.385, -11.638], [-9.814, 1.124, -12.189], [-5.72, 1.658, -11.824], [-0.854, 0.81, -11.542], [-1.76, 3.614, -11.31], [-4.186, 3.485, -11.623], [-9.412, 3.907, -11.4], [0.243, 4.66, -10.399], [-7.926, 5.282, -9.981], [-4.056, 5.383, -10.113], [-9.218, 1.818, -9.882], [-2.339, 1.573, -9.854], [-5.903, 1.223, -9.48], [-11.727, 4.161, -7.99], [-7.879, 4.18, -7.817], [-3.898, 4.25, -7.943], [-9.821, 2.739, -7.77], [-5.874, 2.854, -7.753], [-1.963, 2.804, -7.818], [-0.004, -0.032, -5.944], [-7.828, 0.01, -5.864], [-3.912, -0.002, -5.901], [-1.954, 1.389, -5.88], [-9.806, 1.345, -5.85], [-5.865, 1.394, -5.853], [-9.802, 2.772, -3.921], [-5.881, 2.772, -3.921], [-1.96, 2.772, -3.921], [0.0, 4.158, -3.921], [-7.841, 4.158, -3.921], [-3.921, 4.158, -3.921], [-7.841, 0.0, -1.96], [-3.921, 0.0, -1.96], [0.0, 0.0, -1.96], [-9.802, 1.386, -1.96], [-5.881, 1.386, -1.96], [-1.96, 1.386, -1.96], [-5.881, 2.772, 0.0], [-1.96, 2.772, 0.0], [-9.802, 2.772, 0.0], [-7.841, 4.158, 0.0], [-3.921, 4.158, 0.0], [0.0, 4.158, 0.0], [-3.921, 0.0, 1.96], [0.0, 0.0, 1.96], [-7.841, 0.0, 1.96], [-5.881, 1.386, 1.96], [-1.96, 1.386, 1.96], [-9.802, 1.386, 1.96], [-1.96, 2.772, 3.921], [-9.802, 2.772, 3.921], [-5.881, 2.772, 3.921], [-3.921, 4.158, 3.921], [0.0, 4.158, 3.921], [-7.841, 4.158, 3.921], [-0.001, -0.004, 5.851], [-7.853, -0.02, 5.914], [-3.905, 0.024, 5.869], [-1.938, 1.39, 5.857], [-9.816, 1.388, 5.891], [-5.899, 1.378, 5.964], [-7.886, 3.994, 7.787], [-3.902, 4.01, 7.68], [-1.916, 2.711, 7.874], [-0.001, 4.184, 7.81], [-4.625, 0.618, 8.594], [-5.859, 2.672, 8.135], [-9.89, 2.695, 7.915], [-8.199, -0.174, 9.897], [-2.163, 1.165, 9.584], [-6.022, 4.269, 10.049], [-11.772, 0.248, 9.642], [-9.874, 1.525, 9.892], [-6.396, 1.602, 10.506], [-4.288, 0.487, 10.897], [-1.769, 2.87, 11.189], [-0.47, 4.866, 11.707], [-5.217, 3.223, 12.13], [-10.434, 3.055, 11.685], [-3.141, 4.587, 12.291], [-7.761, 1.188, 12.453], [-9.591, 5.36, 12.056], [-7.645, 3.448, 12.859], [-5.643, 5.694, 13.0], [-0.454, 1.791, 12.966], [-3.312, 1.773, 12.888], [-5.309, 3.203, 14.584], [-1.687, 5.528, 14.27], [-10.277, 3.255, 14.15], [-7.974, 5.692, 14.513], [-10.696, 5.829, 14.437], [-1.692, 2.885, 14.676], [-8.0, 3.029, 15.153], [-5.115, 5.594, 15.309], [-3.318, 1.512, 15.856], [-9.495, 1.617, 16.35], [-3.166, 4.294, 15.993], [-9.494, 4.452, 16.462], [-6.607, 1.566, 16.459], [-0.459, 1.47, 16.165], [-6.685, 4.384, 16.698], [-0.386, 4.273, 16.116], [-4.564, 5.702, 17.883], [-10.974, 5.722, 18.357], [-4.645, 2.939, 17.769], [-10.961, 2.932, 18.248], [-1.9, 2.842, 18.104], [-8.249, 3.01, 18.49], [-1.878, 5.636, 18.065], [-8.259, 5.791, 18.437], [-0.631, 4.192, 20.196], [-6.179, 4.392, 19.561], [-0.688, 1.546, 20.182], [-6.199, 1.569, 19.422], [-3.493, 4.222, 19.918], [-9.578, 4.447, 20.337], [-3.562, 1.548, 20.01], [-9.613, 1.645, 20.324]]}}], "notes_on_the_results": {"notes": ["at hole barriers under 0.13 eV the Fermi level is inside r²SCAN's own valence band, whose holes may hold the barrier up", "in all of its cells the two crystals have mixed, so the interface isn't abrupt: the barrier there is that of the mixed layer found, and not of the contact's own crystal and face, and the interface energy includes the heat of that reaction, as far as this thin cell and short search let it go", "the search could add or remove atoms at the chemical potentials given, as if from a reservoir, and the interface energy includes what that gained; had the two crystals been their only source, with pure elements left over, the same cells would give −2.31 J/m², or less if those elements reacted in turn"]}, "run_times": ["structure search with the learned potential PET-MAD, 4 runs (95 to 197 atoms): 583 to 1,195 s each on 16 vCPUs (AMD EPYC, Intel Xeon).", "r²SCAN relaxation in our DFT code, 3 runs (95 to 197 atoms): 282 to 706 s each on 16 vCPUs (AMD EPYC, Intel Xeon).", "r²SCAN single point in our DFT code (95 atoms): 461 s on 16 vCPUs (AMD EPYC).", "r²SCAN single point in our DFT code (197 atoms): 178 s on 60 vCPUs (AMD EPYC).", "r²SCAN single point in our DFT code (132 atoms): 148 s on 16 vCPUs (AMD EPYC)."]}